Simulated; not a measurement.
{"formula": "Al(SO4)(OH)·3H2O", "space_group": "P-1", "property": "effective masses", "method": {"name": "r²SCAN+rVV10 without spin–orbit coupling or phonons, as the bare bands' conductivity masses, averaged over each edge's carriers at 300 K", "program": "The DFT code and BoltzTraP2 26.3.1"}, "notes": ["A carrier's mass is the harmonic mean over directions.", "The distance to the next band is the least at one k-point, among the states within 0.1 eV of the edge.", "Coordinates of k are in the reciprocal axes of the conventional cell.", "The remaining notes are on the crystal's structure and ground state.", "In a crystal of molecules, the gap in r²SCAN+rVV10 was typically 35 to 45% narrower than by G₀W₀ in our tests."], "caution": "Some of these results are doubtful; see the notes after them.", "values": {"electron_mass_mₑ": 0.52, "electron_masses_by_direction_mₑ": {"at 26° from the normal to the ac plane": 0.54, "across that direction": 0.52}, "electron_density_of_states_mass_mₑ": 0.52, "effective_density_of_conduction_states_at_300_K_per_cm3": 9.4e+18, "conduction_bottom_at": "Γ", "distance_to_the_next_conduction_band_eV": 2.41, "hole_mass_mₑ": 21, "hole_masses_by_direction_mₑ": {"at 20° from [101]": 14, "at 2° from [11−1]": 20, "at 13° from [1−1−1]": 46}, "hole_density_of_states_mass_mₑ": 22, "effective_density_of_valence_states_at_300_K_per_cm3": 2.5e+21, "valence_top_at": "near k = (0.29, 0.51, −0.18)", "distance_to_the_next_valence_band_eV": 0.0}, "structure": {"cell": {"a": 5.483, "b": 7.445, "c": 7.641, "alpha": 73.49, "beta": 86.25, "gamma": 75.16}, "sites": [["Al", "2i", 0.1128, 0.1274, 0.3513], ["H", "2i", 0.1142, 0.793, 0.9445], ["H", "2i", 0.1519, 0.254, 0.0074], ["H", "2i", 0.1662, 0.5214, 0.6898], ["H", "2i", 0.174, 0.6399, 0.4801], ["H", "2i", 0.1797, 0.0803, 0.6857], ["H", "2i", 0.3692, 0.3835, 0.3131], ["H", "2i", 0.4433, 0.8328, 0.6494], ["S", "2i", 0.4213, 0.7778, 0.1969], ["O", "2i", 0.0244, 0.2442, 0.1046], ["O", "2i", 0.106, 0.6496, 0.6016], ["O", "2i", 0.1482, 0.0068, 0.6071], ["O", "2i", 0.3001, 0.2922, 0.8012], ["O", "2i", 0.3048, 0.6161, 0.2894], ["O", "2i", 0.3246, 0.8685, 0.0108], ["O", "2i", 0.3595, 0.9186, 0.3081], ["O", "2i", 0.3817, 0.2452, 0.3291]], "relaxed_in": "r²SCAN+rVV10", "starting_structure": "a calculated one from the Open Quantum Materials Database"}, "ground_state": {"method": "r²SCAN+rVV10", "program": "dft", "energy_above_hull_meV_per_atom": 0, "magnetic_order": "none"}, "notes_on_the_results": {"on_the_method": {"known_error": "We have no test on crystals of molecules or on bands as narrow as its holes', whose masses depend strongly on the functional, and whose real carriers often hop as small polarons."}}, "run_times": {"this_property": ["r²SCAN+rVV10 single point with band energies, 6 runs (34 atoms, 36 k-points): from 6 s (bands at 1 k-point) to 31 s (bands at 320 k-points) on 16 vCPUs (Intel Xeon), summing to 1.8 min.", "BoltzTraP2, band interpolation and Boltzmann transport (34 atoms, 7 bands, 632 irreducible k-points): 8 s on 4 vCPUs (Intel Xeon).", "Together these used 30 vCPU-minutes."]}}